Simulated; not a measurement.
{"formula": "BaFe3(CO3)4", "space_group": "R3", "property": "magnetic ground state among collinear orders", "method": {"name": "r²SCAN+U (U = 2.5 eV on Fe)", "program": "dft", "known_error": "On oxides and halides with a U in our tests, it told rightly whether a magnet has a net moment or is an antiferromagnet in 158 of 184, missed measured ordered moments by 0.3 μB on average, and gave an order to 10 of 11 that really have none. Its competing phases and elements may have used one too. Put on one zero, their energies agreed within 0.13 meV per atom in nine of ten, but about one magnetic run in fifty ended in another state."}, "notes": ["The moments are spins alone, and a site's is that within a sphere whose radius is about 0.4 of its atom's shortest bond.", "A label such as O2 counts that element's sites, in the structure's order.", "In our tests on oxides, the gap in r²SCAN with a U missed measured ones by 0.5 eV on average, and was about as often too wide as too narrow.", "With a U, an order of the d orbitals can distort a crystal far more than it really does."], "caution": "Some of these results are doubtful; see the notes after them.", "structure": {"cell": {"a": 9.743, "c": 8.266}, "sites": [["Ba", "3a", 0, 0, 0], ["Fe", "9b", 0.0087, 0.55, 0.0281], ["C", "3a", 0, 0, 0.5325], ["C", "9b", 0.1227, 0.3401, 0.8643], ["O", "9b", 0.0033, 0.1936, 0.2234], ["O", "9b", 0.0121, 0.5918, 0.5425], ["O", "9b", 0.1135, 0.4362, 0.4961], ["O", "9b", 0.1335, 0.1318, 0.5331]], "relaxed_in": "r²SCAN+U (U = 2.5 eV on Fe)", "starting_structure": "a calculated one from the Alexandria database"}, "values": {"magnetic_order": "antiferromagnetic", "kind_of_order_is_decided_in_this_method": true, "net_moment_μB_per_formula_unit": 0.0, "site_moments_μB": {"Fe": [3.47, -3.47], "O2": [0.03, -0.03], "O4": [0.03, -0.03]}, "list_of_orders": [{"order": "the ground state's order (spins opposed in none of the Fe–Fe pairs at 3.43 Å, 2/3 at 4.52 Å and 2/3 at 4.81 Å)", "energy_meV_per_magnetic_atom": -2.4}, {"order": "spins opposed in 1/3 of the Fe–Fe pairs at 3.43 Å, all at 4.52 Å and 2/3 at 4.81 Å", "energy_meV_per_magnetic_atom": -1.4}, {"order": "spins opposed in all of the Fe–Fe pairs at 3.43 Å, all at 4.52 Å and none at 4.81 Å", "energy_meV_per_magnetic_atom": -1.0}, {"order": "spins opposed in 1/3 of the Fe–Fe pairs at 3.43 Å, 1/3 at 4.52 Å and 2/3 at 4.81 Å", "energy_meV_per_magnetic_atom": -0.9}, {"order": "parallel spins", "energy_meV_per_magnetic_atom": 0}]}, "ground_state": {"method": "r²SCAN+U", "program": "dft", "energy_above_hull_meV_per_atom": 46}, "notes_on_the_results": {"notes": ["By their coarse meshes of k-points, the list's energies can be several meV off.", "The crystal's relaxation began in space group R32 with 20 atoms in the primitive cell, and didn't keep that symmetry.", "Spins are parallel out to 3.43 Å, and opposed in 2/3 of the Fe–Fe pairs at 4.52 Å and in 2/3 at 4.81 Å. The spins form (1 −2 0) layers 1.8 to 3.1 Å apart, two up and two down.", "This is the lowest state found from ten collinear starts. The list's distances and energies, per Fe, are from rougher runs with fewer k-points, on the structure relaxed from parallel spins. With the full k-points, and relaxed only where that promised a gain, this state lies 2.4 meV per Fe below parallel spins. Relaxing this order promised next to no gain, so its structure is the one to which the parallel start relaxed. The list leaves out further states, from −0.9 up.", "The electrons with a U may settle in several states, and this is the lowest that a search found in this cell. The orbitals with a U have less symmetry than the starting structure, and the atoms were free to follow."]}}